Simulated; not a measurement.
{"material": "amorphous Sn₇₄Ga₁₈Zn₈ oxide", "family": "amorphous oxide semiconductors", "design": {"base": "Sn", "second": "Zn", "second_percent": 8, "third": "Ga", "third_percent": 18, "fourth": null, "fourth_percent": 0}, "nominal_atomic_percent": {"Ga": 6.36, "O": 64.66, "Sn": 26.15, "Zn": 2.83}, "method": "The learned potential PET-MAD-S 1.6 cooled 6 melts of about 100 atoms (starting temperature 3200 to 3600 K) at 70 to 79 K/ps, with its pressure corrected to DFT's, to 45% of their starting temperature, and then to 300 K in a few ps. r²SCAN+rVV10 then relaxed each glass's atoms and volume at 0 K. Springs kept the hot anions from pairing. So fast a quench leaves more disorder than a real glass has, and the composition may really crystallise or unmix. VASP then calculated the cells in r²SCAN+rVV10 at one k-point, without spin. A cell counts as relaxed if no force is over 0.15 eV/Å. A learned potential proposes how the ions follow a strain or a field, and directions in which it slides are pinned. That can leave one cell's modulus a fifth too high. The moduli are Voigt's averages, an upper bound. Neighbours are counted within 1.32 times the cation's usual distance to its three nearest anions, and their means are over the cations. The mean bond length averages each kind of bond's median. The formation energy is from the elements' crystals and molecules, whose runs had their own cutoff and k-meshes, with no correction. The electrons' responses are plain r²SCAN's. ε∞ is from our DFT code, by perturbation theory on a 3×3×3 mesh, with the cells as VASP had relaxed them. The ions' part of κ is VASP's, with Born charges from a finite field at one k-point. The spectrum is VASP's, of independent electrons on a 3×3×3 mesh, with the empty bands raised by HSE06's shift. Tauc's line is fitted where α is 30,000 to 200,000 per cm, and no gap is given where it ends well below the cells' lowest transitions. The index is at 633 nm, from our DFT code's ε∞, with that spectrum's dispersion.", "check_against_measurements": {"summary": "Against measurements on dense films and bulk glasses of oxides and oxynitrides, this method's mean error, and its root-mean-square error in a change, were: density 1% low and 5% (45 cases); Young's modulus 18% low and 21% (29 cases); index 1% high and 3% (34 cases); dielectric constant κ 3% low and 37% (76 cases); Tauc gap 13% low and 23% (31 cases, and 1 with no value). Over amorphous materials of all sorts, they were 1% high and 2% for 50 bond lengths, and 1% high and 13% for 53 coordination numbers. No formation energy or thermal conductivity was compared. Those cases had ε∞ from VASP's finite field at one k-point, so the index and κ with our DFT code's ε∞ haven't been compared with measurements.", "properties": {"density": {"bar": "met", "least_change_taken_as_resolved": "12%"}, "Young's modulus": {"bar": "missed, with an error in a change of 21% (23% among films), against a bar of 11% and 64% for predicting no change", "least_change_taken_as_resolved": "26%"}, "refractive index": {"bar": "missed, with an error in a change of 4.1% among films, against a bar of 3.5% and 19% for predicting no change", "least_change_taken_as_resolved": "7%"}, "dielectric constant κ": {"bar": "missed, with an error in a change of 37% (45% among films), against a bar of 15% and 90% for predicting no change", "least_change_taken_as_resolved": "57%"}, "mean bond length": {"bar": "missed, with an error in a change of 2.7% among films, against a bar of 2% and 22% for predicting no change", "least_change_taken_as_resolved": "4%"}, "mean coordination number": {"bar": "missed, with an error in a change of 13% (15% among films), against a bar of 10% and 69% for predicting no change", "least_change_taken_as_resolved": "17%"}}}, "density_g_per_cm3": {"mean": 6.428, "standard_error": 0.041, "cells": 6}, "youngs_modulus_gpa": {"mean": 133.559, "standard_error": 4.018, "cells": 6}, "refractive_index": {"mean": 2.144, "standard_error": 0.013, "cells": 4}, "static_dielectric_constant": {"mean": 14.865, "standard_error": 0.623, "cells": 4}, "tauc_gap_ev": {"mean": 2.149, "standard_error": 0.057, "cells": 4}, "mean_coordination": {"mean": 5.611, "standard_error": 0.037, "cells": 6}, "mean_bond_length_angstrom": {"mean": 2.041, "standard_error": 0.001, "cells": 6}, "formation_energy_ev_per_atom": {"mean": -1.775, "standard_error": 0.004, "cells": 6}, "reuss_lower_bound_on_youngs_modulus_gpa": 125.063, "neighbours": {"Ga": {"O": {"number": 4.816, "median_distance_angstrom": 1.907}}, "O": {"Ga": {"number": 0.474, "median_distance_angstrom": 1.907}, "Sn": {"number": 2.389, "median_distance_angstrom": 2.069}, "Zn": {"number": 0.205, "median_distance_angstrom": 2.026}}, "Sn": {"O": {"number": 5.91, "median_distance_angstrom": 2.069}}, "Zn": {"O": {"number": 4.647, "median_distance_angstrom": 2.026}}}, "spectrum": {"note": "Near and below the gap it includes the defect states that so fast a quench leaves.", "photon_energy_ev": [1.1, 1.6, 2.1, 2.6, 3.1, 3.6, 4.1, 4.6, 5.1], "epsilon_2": [0.0, 0.0, 0.043, 0.155, 0.353, 0.628, 0.964, 1.158, 1.383]}, "notes_on_the_results": {"remarks": ["HSE06's highest filled and lowest empty levels at Γ, which may be a defect's, lie 1.95, 1.95, 1.95, 2.42 eV apart in the cells. It puts the six levels on each side of the gap 1.15 eV further apart, on average, than r²SCAN does.", "Tauc's line is fitted to the cells' mean r²SCAN spectrum of independent electrons, raised by that much, where α is 30,000 to 200,000 cm⁻¹. α first reaches 10,000 cm⁻¹ at 2.80 eV and 100,000 cm⁻¹ at 4.30 eV.", "The cells' own indices are 2.128, 2.147, 2.179, 2.119, and those cells' mean density is 6.466 g/cm³.", "These cells' mean spectrum absorbs at the index's wavelength (α is about 1,000 cm⁻¹), so that figure is the real part."]}, "run_times": ["r²SCAN response to a field in our DFT code, 4 runs (99 to 102 atoms): 25 to 30 s each on one H100."]}